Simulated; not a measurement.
{"material": "Pd(001) on Al-ended LiAlO₂(101) (γ-LiAlO₂ structure)", "family": "metal films on oxides and halides", "design": {"metal": "Pd(001)", "substrate": "LiAlO2(101):Al"}, "interface": "Pd(001) on Al-ended LiAlO₂(101) (γ-LiAlO₂ structure)", "metal_structure": "fcc", "model": "A clean film on a clean face, at 0 K. It is strained to a common cell with at least six of its atoms to a layer, and never to a smaller one or a multiple of that, even where the two lattices match, so it usually meets the face at many different sites. The work of adhesion is the work to part them, or twice the metal's surface energy if that is less. The contact angle follows from it by the Young–Dupré equation.", "method": "r²SCAN+rVV10 with PAW at 450 eV, in the DFT code. The learned potential PET-MAD searched for the face's reconstruction and the film's placing, and DFT relaxed the lowest that it found, with the ceramic's lower half held and the film's outer layers rigid. There is no dipole correction. Each material's crystal and surface energy, and an insulator's band edges, were calculated once beforehand, and aren't among this design's timed runs.", "check_against_measurements": {"summary": "The work of adhesion was compared with published wetting, mostly read at second hand (Harding 1970, Ogino 1973, Li 1992, Gladkikh 2015, and others). Nearly all is of liquid drops, whose works were divided by 0.78, the median ratio of the liquids' measured tensions to the calculated surface energies. On 46 pairs, changes were 0.73 J/m² off, against 0.84 for predicting none, but changes of substrate alone were no better than predicting none, and Fe, Co and Ni on silica came out about 1 J/m² too low. So the least change is supported only for a change of metal. A single contact angle, fitted to all pairs, does better, at 0.60. Pairs that reacted in the laboratory were left out, though some are allowed here, such as Ti on MgO. The angle was not scored, and the height and the barrier are unchecked. Three pairs that were found later, on Y₂O₃ and BaTiO₃, were missed by 0.4 to 0.6 J/m², and leave those figures nearly as they are. Only 16 of the listed crystals were compared, so the rest are unchecked, as are films of Sb, Bi and compounds.", "properties": {"work of adhesion": {"bar": "missed, with an error in a change of 0.73 J/m² where at most 0.45 was allowed, and 73% of signs right where 80% were needed", "least_change_taken_as_resolved": "0.8 J/m²"}}, "failed": {"a work of adhesion's change between two substrates": "an error in a change of 0.68 J/m², against a bar of 0.45 and 0.60 for predicting no change"}}, "known_limit": "The work to part is the strained film's, while the metal's surface energy is the unstrained one. The contact angle, the cap on the work of adhesion and any interface energy therefore mix the two, and may be biased where the strain changes the film's area by over 5%, as it does in this cell. The size of that bias wasn't calculated.", "warnings": ["This face's ending names its highest atoms, or an ionic crystal's highest cation, which needn't make up its whole outer plane."], "caution": "Some of these results are doubtful; see the notes after them.", "work_of_adhesion_J_per_m2": 1.58, "work_to_part_J_per_m2": 1.58, "work_to_part_before_sides_relax_J_per_m2": 2.35, "work_to_part_by_PET_MAD_J_per_m2": 1.24, "given_back_as_sides_relax_J_per_m2": {"film": 0.07, "ceramic": 0.69}, "contact_angle_degrees": 104, "metal_surface_energy_J_per_m2": 2.1, "ceramic_surface_energy_mean_of_both_faces_J_per_m2": 1.73, "first_layer_above_highest_ceramic_atom_angstrom": 1.79, "first_layer_to_nearest_ceramic_atom": {"Pd–O": {"least_angstrom": 2.04, "mean_angstrom": 2.63, "film_atoms": 6, "film_atoms_near_the_least": 3, "near_means_within_angstrom": 0.35}, "Pd–Al": {"least_angstrom": 2.43, "mean_angstrom": 2.77, "film_atoms": 6, "film_atoms_near_the_least": 2, "near_means_within_angstrom": 0.35}, "Pd–Li": {"least_angstrom": 4.1, "mean_angstrom": 4.45, "film_atoms": 6, "film_atoms_near_the_least": 4, "near_means_within_angstrom": 0.35}}, "in_the_top_angstrom_of_a_cell_of_the_bare_face": "3 O and 1 Al", "area_angstrom2": 41.6, "film_principal_strains": [-0.0212, -0.0656], "angle_as_laid_between_film_shortest_in_plane_bond_and_face_shortest_repeat_degrees": 0.0, "k_mesh": [5, 3, 1], "electron_barrier_with_HSE06_edges_eV": 3.58, "ceramic_HSE06_gap_on_its_mesh_eV": 6.59, "barrier_range_over_the_middle_atoms_eV": 0.4, "barrier_definition": "The bulk's HSE06 conduction edge, lined up on the electrostatic potential at the slab's middle atoms, less the slab's r²SCAN+rVV10 Fermi level. The range is the span of those atoms' line-ups. That span is between single sites of a thin, relaxed slab, and isn't the mean's error. In 173 test designs the innermost atoms alone moved the mean by at most about 0.25 eV.", "bulk_HSE06_and_r2SCAN_edges_seconds_on_16_CPUs": 29, "crystals": ["LiAlO₂ is indexed in P41212, with a = 5.143 Å, c = 6.233 Å, as DFT relaxed it. It started from the Crystallography Open Database's entry 4002659, which PET-MAD relaxed first."], "structure_relaxed_by_PET_MAD": {"cell_angstrom": [[0.0, -5.143, 0.0], [8.081, 0.0, 0.0], [0.0, 0.0, 30.629]], "elements": ["O", "Al", "O", "O", "Al", "Al", "O", "O", "Al", "O", "Li", "O", "Li", "Li", "O", "Li", "O", "Al", "O", "O", "Al", "Al", "O", "O", "Al", "O", "Li", "O", "Li", "Li", "O", "Li", "O", "Al", "O", "O", "Al", "Al", "O", "O", "Al", "O", "Li", "O", "Li", "Li", "O", "Li", "Pd", "Pd", "Pd", "Pd", "Pd", "Pd", "Pd", "Pd", "Pd", "Pd", "Pd", "Pd", "Pd", "Pd", "Pd", "Pd", "Pd", "Pd", "Pd", "Pd", "Pd", "Pd", "Pd", "Pd"], "positions_angstrom": [[3.009, -1.38, 17.055], [1.393, -0.795, 16.862], [1.479, -4.214, 16.672], [5.782, -0.906, 16.446], [5.982, -4.301, 16.475], [4.31, -1.741, 15.968], [4.556, -3.466, 15.96], [0.675, -1.638, 15.524], [0.692, -3.391, 15.362], [7.165, -4.053, 15.18], [7.11, -0.938, 14.941], [3.733, -1.134, 14.418], [3.485, -4.239, 14.538], [1.94, -1.618, 13.904], [1.711, -3.624, 13.938], [6.324, -3.522, 13.486], [6.347, -1.486, 13.261], [4.717, -0.898, 12.982], [4.696, -4.287, 12.794], [0.967, -0.856, 12.425], [1.16, -4.242, 12.394], [7.558, -1.677, 11.993], [7.751, -3.431, 11.949], [4.007, -1.712, 11.596], [4.003, -3.472, 11.402], [2.381, -4.076, 11.124], [2.348, -0.959, 10.96], [6.989, -1.081, 10.438], [6.842, -4.16, 10.406], [5.18, -1.602, 9.969], [5.033, -3.651, 9.987], [1.597, -3.51, 9.478], [1.565, -1.52, 9.306], [8.032, -0.891, 9.026], [8.052, -4.273, 8.824], [4.24, -0.852, 8.418], [4.511, -4.228, 8.41], [2.741, -1.69, 7.976], [3.009, -3.438, 7.983], [7.33, -1.665, 7.586], [7.399, -3.447, 7.369], [5.776, -4.098, 7.212], [5.678, -0.898, 7.146], [2.056, -1.148, 6.477], [2.047, -4.483, 6.793], [1.503, -2.562, 5.5], [0.414, -3.87, 6.081], [0.271, -0.589, 6.254], [7.095, -3.781, 18.684], [4.395, -3.758, 18.725], [9.74, -3.709, 18.758], [8.451, -6.33, 19.038], [5.815, -6.365, 18.82], [11.188, -6.313, 19.091], [9.81, -5.061, 21.115], [7.094, -5.046, 21.086], [4.439, -5.04, 21.074], [9.788, -2.502, 21.095], [7.074, -2.474, 21.084], [4.425, -2.47, 21.091], [8.445, -3.762, 23.183], [5.751, -3.762, 23.183], [11.139, -3.762, 23.183], [8.445, -6.334, 23.183], [5.751, -6.334, 23.183], [11.139, -6.334, 23.183], [9.792, -5.048, 25.129], [7.098, -5.048, 25.129], [4.405, -5.048, 25.129], [9.792, -2.477, 25.129], [7.098, -2.477, 25.129], [4.405, -2.477, 25.129]]}, "structure_relaxed_by_DFT": {"cell_angstrom": [[0.0, -5.143, 0.0], [8.081, 0.0, 0.0], [0.0, 0.0, 30.629]], "elements": ["O", "Al", "O", "O", "Al", "Al", "O", "O", "Al", "O", "Li", "O", "Li", "Li", "O", "Li", "O", "Al", "O", "O", "Al", "Al", "O", "O", "Al", "O", "Li", "O", "Li", "Li", "O", "Li", "O", "Al", "O", "O", "Al", "Al", "O", "O", "Al", "O", "Li", "O", "Li", "Li", "O", "Li", "Pd", "Pd", "Pd", "Pd", "Pd", "Pd", "Pd", "Pd", "Pd", "Pd", "Pd", "Pd", "Pd", "Pd", "Pd", "Pd", "Pd", "Pd", "Pd", "Pd", "Pd", "Pd", "Pd", "Pd"], "positions_angstrom": [[3.001, -1.399, 17.037], [1.38, -0.825, 16.852], [1.448, -4.239, 16.67], [5.78, -0.933, 16.443], [5.981, -4.328, 16.467], [4.308, -1.766, 15.961], [4.535, -3.494, 16.003], [0.669, -1.664, 15.512], [0.678, -3.413, 15.346], [7.15, -4.078, 15.164], [7.114, -0.951, 14.919], [3.738, -1.15, 14.419], [3.494, -4.246, 14.522], [1.946, -1.639, 13.888], [1.715, -3.646, 13.94], [6.343, -3.532, 13.444], [6.346, -1.491, 13.258], [4.719, -0.9, 12.977], [4.686, -4.286, 12.809], [0.967, -0.863, 12.428], [1.161, -4.251, 12.386], [7.558, -1.678, 11.985], [7.746, -3.436, 11.971], [4.002, -1.714, 11.603], [4.003, -3.472, 11.402], [2.381, -4.076, 11.124], [2.348, -0.959, 10.96], [6.989, -1.081, 10.438], [6.842, -4.16, 10.406], [5.18, -1.602, 9.969], [5.033, -3.651, 9.987], [1.597, -3.51, 9.478], [1.565, -1.52, 9.306], [8.032, -0.891, 9.026], [8.052, -4.273, 8.824], [4.24, -0.852, 8.418], [4.511, -4.228, 8.41], [2.741, -1.69, 7.976], [3.009, -3.438, 7.983], [7.33, -1.665, 7.586], [7.399, -3.447, 7.369], [5.776, -4.098, 7.212], [5.678, -0.898, 7.146], [2.056, -1.148, 6.477], [2.047, -4.483, 6.793], [1.503, -2.562, 5.5], [0.414, -3.87, 6.081], [0.271, -0.589, 6.254], [7.016, -3.745, 18.666], [4.326, -3.731, 18.678], [9.663, -3.66, 18.718], [8.426, -6.298, 19.026], [5.789, -6.32, 18.795], [11.158, -6.245, 19.052], [9.796, -5.037, 21.084], [7.074, -5.03, 21.05], [4.424, -5.026, 21.027], [9.822, -2.481, 21.048], [7.106, -2.462, 21.057], [4.453, -2.457, 21.032], [8.456, -3.756, 23.121], [5.763, -3.756, 23.121], [11.15, -3.756, 23.121], [8.456, -6.327, 23.121], [5.763, -6.327, 23.121], [11.15, -6.327, 23.121], [9.803, -5.041, 25.067], [7.109, -5.041, 25.067], [4.416, -5.041, 25.067], [9.803, -2.47, 25.067], [7.109, -2.47, 25.067], [4.416, -2.47, 25.067]]}, "notes_on_the_results": {"warnings": ["The first layer's atoms have moved sideways against one another by 0.7 Å in rms, so that layer has turned or rearranged under the rest of the film, and the results are for that structure. In PET-MAD this placing takes 1.24 J/m² to part, against a median of 1.22 for all 16."]}, "run_times": ["search of a film's placings with PET-MAD (72 atoms): 79 s on 16 vCPUs (AMD EPYC).", "r²SCAN+rVV10 relaxation of a slab, 5 runs (24 to 72 atoms): 19 to 78 s each on 16 vCPUs (AMD EPYC).", "r²SCAN+rVV10 levels of a slab (72 atoms): 37 s on 16 vCPUs (AMD EPYC)."]}